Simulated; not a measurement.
{"formula": "V(PO4)F", "space_group": "P-1", "property": "electronic permittivity and Born charges", "method": {"name": "HSE06 perturbation theory, with the ions held, on the structure from r²SCAN+U (U = 1 eV on V), in its magnetic order", "program": "dft", "known_error": "In our tests of HSE06 on 15 magnetic insulators, beside four in which it gave no value or didn't finish, the electronic permittivity was typically 6% from the measured one, and no crystal's mean error was much over 10%, except in two compounds of Eu, whose values were 20 and 51% too high."}, "notes": ["The indices and the reflectance, at normal incidence, hold well below the gap and above the vibrations, and the polarisability is by Clausius and Mossotti's relation. A single permittivity is a mean over directions, and the single index and the reflectance follow from the mean electronic permittivity. The principal indices are listed lowest first, and the birefringence is their spread.", "Tensors have x along a and y in the plane of a and b, and a Born tensor is that of the atom at its site's listed position, with a row for each direction of the field. An element's sites are numbered in the structure's order.", "The structure's stability wasn't tested in HSE06.", "The remaining notes are on the crystal's structure and ground state.", "r²SCAN+U can choose the wrong magnetic order, or give one to a crystal that really has none.", "A U can give moments to a compound with one d electron that really has none, as it does the metal SrVO₃, and VO₂, whose ions really pair."], "caution": "Some of these results are doubtful; see the notes after them.", "structure": {"cell": {"a": 5.107, "b": 5.133, "c": 7.234, "alpha": 108.01, "beta": 109.4, "gamma": 94.69}, "sites": [["V", "1a", 0, 0, 0], ["V", "1h", 0.5, 0.5, 0.5], ["P", "2i", 0.1221, 0.4253, 0.7613], ["O", "2i", 0.1614, 0.2696, 0.9123], ["O", "2i", 0.1745, 0.6616, 0.4092], ["O", "2i", 0.1874, 0.7447, 0.8867], ["O", "2i", 0.3436, 0.3708, 0.6592], ["F", "2i", 0.32, 0.1509, 0.2658]], "relaxed_in": "r²SCAN+U (U = 1 eV on V)", "starting_structure": "a calculated one from the Alexandria database"}, "values": {"electronic_permittivity": 3.69, "refractive_index": 1.92, "principal_refractive_indices": [1.796, 1.924, 2.037], "birefringence": 0.241, "reflectance_below_the_gap": 0.1, "electronic_polarisability_Å3_per_formula_unit": 9.4, "electronic_permittivity_tensor": [[3.87, -0.01, -0.41], [-0.01, 3.69, -0.12], [-0.41, -0.12, 3.52]], "born_charges_e": [{"site": "V1", "mean": 5.59, "tensor": [[4.58, -0.3, -0.38], [-0.38, 6.93, 0.58], [-1.53, 0.06, 5.26]]}, {"site": "V2", "mean": 5.5, "tensor": [[6.84, 1.42, -0.96], [0.2, 3.94, -0.19], [0.12, -1.14, 5.71]]}, {"site": "P", "mean": 5.16, "tensor": [[5.49, -0.55, -0.83], [0.23, 5.06, -1.1], [-0.75, 0.45, 4.93]]}, {"site": "O1", "mean": -2.33, "tensor": [[-1.38, -0.54, 0.42], [-0.79, -3.74, 1.68], [0.45, 1.14, -1.87]]}, {"site": "O2", "mean": -2.11, "tensor": [[-3.04, 0.7, -1.06], [0.5, -1.33, 0.38], [-1.08, 0.34, -1.97]]}, {"site": "O3", "mean": -2.36, "tensor": [[-2.09, 1.2, 0.88], [1.13, -3.0, -1.08], [1.1, -1.42, -2.01]]}, {"site": "O4", "mean": -2.53, "tensor": [[-3.9, -1.09, 1.85], [-0.76, -1.5, 0.69], [1.61, 0.78, -2.2]]}, {"site": "F", "mean": -1.36, "tensor": [[-0.8, -0.27, -0.59], [-0.21, -0.92, -0.76], [-0.62, -0.75, -2.37]]}]}, "ground_state": {"method": "r²SCAN+U", "program": "dft", "energy_above_hull_meV_per_atom": 6, "magnetic_order": "ferromagnetic"}, "notes_on_the_results": {"notes": ["Where the gap without exact exchange is narrow or closed, as it is here, HSE06's electronic permittivity can be far off.", "The remaining notes are on the crystal's structure and ground state.", "The crystal lies 6 meV per atom above another structure of this formula, one from the Materials Project in space group C2/c."]}, "run_times": {"this_property": ["HSE06 single point (14 atoms, 60 k-points, spin-polarised): 4.1 min on 16 vCPUs (Intel Xeon).", "HSE06 DFPT permittivity and Born charges with their ground state (14 atoms, 60 k-points, further k-points of its own for the field's response, spin-polarised): 8.0 min on 32 vCPUs (Intel Xeon).", "Together these used 5.4 vCPU-hours."]}}